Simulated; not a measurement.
{"material": "amorphous SiO₂/largely crystalline HfO₂ with an oxide layer of Nb, at 3.6×10¹⁴ cations/cm²", "family": "thinner and thicker dipole layers between amorphous silica and largely crystalline hafnia", "design": {"dopant": "Nb", "codopant": null, "share": 50, "cations": 4}, "added_cations_1e14_per_cm2": {"Nb": 3.63}, "method": "Learned potentials made this structure. NEP89 quenched the two films, and PET-MAD relaxed them, and then, with every mass set to 25 u, melted the middle of the stack at 5000 K, held it at 3200 K for 4.5 ps, cooled it to 1400 K in 9 ps and then to 100 K, and relaxed it. r²SCAN at 500 eV (PAW, Γ point, dipole correction) then relaxed it for up to 12 steps, towards 0.12 eV/Å. Atoms tagged 0 stayed where the potentials put them, and those tagged 2 moved as one body. The undoped stacks' and crystalline oxides' values were calculated beforehand in the DFT code, with the same PAW files. A threshold shift is the vacuum step of a blank, which is the same stack with a layer of HfO₂, less this stack's. The blank's layer has as many cations as this one. What HSE06 adds to the blank is taken from a blank with eight. No cell was tested for whether bonds still join the silica to the hafnia.", "check_against_measurements": "At this dose the method failed its check. With La, Al and Y, mean shifts from the blank were 0.165 V off, where predicting no shift gives 0.166, though the three came out in the measured order. From the stack with no layer, which wasn't the check's zero, they were 0.05 V off. The measured values were interpolated or scaled from other doses, and the other elements and quantities are unchecked at this one. No measured shift was compared for Nb.", "limits": "There is no silicon channel, gate metal or fixed charge, and the layer was put at the interface by hand. The potentials have no explicit long-range electrostatics. PET-MAD's energies favour large dipoles more than r²SCAN's do, so it probably exaggerates differences between layers. The slab's free faces can set its gap. The melt's height is fixed by an assumed volume for each oxide, which the added thickness mostly repeats.", "note": "This is one small glass. Its step scatters from glass to glass by 0.6 to 1.2 V, depending on the layer, so only the mean of many is a prediction. A state's shares are as the DFT code divides it among the atoms, and another division would give other shares.", "zero_of_the_shifts": "The blank only adds HfO₂ to HfO₂, which should shift nothing, yet its vacuum step lies 0.21 ± 0.05 V from that of the stack with no layer, for an unknown cause. So the zero of these shifts is unsure by about that much, and those from the blank were mostly more negative than the measured ones.", "threshold_shift_of_all_cells_V": {"mean": -0.245, "standard_error": 0.067, "cells": 128, "mean_from_the_stack_with_no_layer": -0.032}, "r2SCAN": {"vacuum_step_hafnia_less_silica_eV": -1.442, "slab_gap_eV": 3.619, "highest_filled_state_shares": {"Si": 0.0, "O": 0.95, "Hf": 0.05, "Nb": 0.0}, "lowest_empty_state_shares": {"Si": 0.01, "O": 0.32, "Hf": 0.04, "Nb": 0.63}, "threshold_shift_V": -0.531, "largest_force_left_eV_per_angstrom": 0.12, "dopants": {"Nb": {"effective_coordination_number": 4.34, "oxygen_bond_angstrom": 1.894, "share_of_its_oxygens_on_Si": 0.29, "share_of_its_oxygens_on_Hf": 0.59}}, "Si_O_Si_bridges": 42, "oxygens_on_one_Si": 12, "O_O_bonds": 0}, "structure_from_the_learned_potentials": {"cell_angstrom": [10.5, 10.5, 28.0], "elements": "Si O O O O O Si Si Si O O Si O O O O Si O Si O O Si Si O O O Si O O Si O O Si Si O Si O Si O O Si Si Si O O O O O Si O O O O O O O O O Si O O O Si O Si O Si O O O Si O Hf Hf Hf O O O O O O O O O O O O Hf Hf Hf O O Hf Hf Hf O Hf Hf O Hf Hf O O O O O Hf O O O Hf Hf O Hf O O O Hf O Hf O O O O O O O O Hf O O O O O O Hf Hf Hf O Hf O O O O O Nb O Nb O O O O O Nb O Nb O O", "tags": "11100010111010010101100000010100011110001100100101010010101101101001010122221122211221111112112221212121112211112111221221111222221221212221112211111111111111", "positions_angstrom": [[8.938, 5.307, 11.484], [8.884, 5.411, 9.859], [2.122, 9.712, 10.97], [1.648, 9.165, 5.547], [3.771, 7.743, 5.169], [7.476, 1.032, 5.81], [2.411, 4.409, 13.618], [8.667, 5.42, 8.223], [5.221, 8.67, 13.192], [1.961, 1.91, 11.193], [6.76, 3.288, 11.02], [5.131, 8.196, 5.956], [8.697, 9.976, 13.932], [7.151, 5.95, 8.103], [3.136, 3.356, 7.112], [6.409, 9.56, 12.56], [9.757, 3.975, 6.201], [5.857, 7.273, 13.647], [4.71, 3.02, 7.084], [9.232, 3.737, 11.829], [2.021, 4.049, 9.446], [0.182, 9.459, 6.163], [2.316, 7.725, 5.866], [6.136, 0.165, 7.832], [9.752, 8.157, 5.826], [8.655, 4.036, 7.39], [6.038, 0.501, 6.273], [4.114, 8.438, 12.052], [9.465, 2.635, 5.396], [2.549, 3.397, 10.856], [4.958, 1.707, 6.146], [1.26, 6.576, 5.446], [10.224, 6.617, 6.011], [3.468, 8.871, 10.661], [1.911, 5.833, 14.154], [5.48, 2.692, 10.217], [8.433, 7.252, 14.425], [5.891, 5.716, 7.114], [1.317, 1.88, 8.414], [0.708, 3.971, 6.918], [5.83, 10.357, 9.382], [7.166, 6.358, 13.88], [0.189, 0.71, 8.573], [9.818, 6.382, 7.582], [8.065, 0.887, 11.692], [0.458, 9.828, 7.739], [9.933, 0.17, 5.447], [5.753, 1.121, 10.373], [9.016, 1.282, 6.164], [0.501, 2.462, 16.821], [6.062, 6.858, 5.94], [0.011, 0.46, 10.13], [9.345, 1.273, 7.784], [4.539, 5.926, 8.006], [3.351, 7.488, 9.822], [2.402, 7.455, 7.476], [10.137, 6.148, 12.146], [9.585, 5.311, 5.273], [1.192, 0.507, 11.243], [1.514, 3.196, 14.25], [4.741, 8.423, 7.527], [4.367, 9.754, 9.669], [9.896, 9.548, 12.976], [5.104, 2.772, 8.629], [7.62, 9.811, 11.511], [5.697, 9.625, 5.45], [1.774, 3.389, 7.983], [2.134, 4.404, 12.022], [5.662, 4.224, 6.515], [4.371, 9.33, 14.414], [3.788, 7.325, 8.282], [7.053, 9.485, 10.019], [4.412, 4.514, 22.391], [7.912, 9.767, 22.409], [6.161, 1.85, 21.294], [7.912, 0.735, 21.017], [6.205, 9.71, 18.807], [10.265, 7.67, 16.57], [6.163, 8.472, 22.778], [4.413, 3.261, 20.806], [7.915, 8.516, 20.824], [6.639, 5.311, 15.051], [6.841, 9.884, 15.917], [6.159, 5.661, 22.824], [6.158, 0.416, 22.83], [6.116, 7.17, 19.177], [4.189, 10.214, 17.354], [6.093, 5.942, 17.362], [4.37, 3.359, 18.505], [9.878, 0.875, 17.71], [10.089, 0.216, 15.819], [4.412, 0.734, 21.009], [0.096, 6.573, 13.983], [1.218, 3.438, 18.71], [4.411, 9.768, 22.406], [0.911, 0.735, 21.01], [0.911, 4.516, 22.396], [7.693, 3.238, 18.734], [4.414, 8.514, 20.822], [8.603, 9.06, 15.67], [7.91, 4.514, 22.394], [2.78, 4.562, 18.584], [2.661, 0.418, 22.827], [6.017, 4.517, 18.908], [6.67, 2.686, 13.832], [2.139, 8.563, 16.592], [2.663, 7.104, 21.303], [9.658, 3.222, 22.77], [9.684, 2.343, 19.18], [0.372, 8.498, 13.705], [6.235, 0.618, 17.318], [0.91, 8.293, 18.386], [9.664, 8.474, 22.78], [7.79, 8.377, 18.794], [9.92, 5.197, 15.377], [0.104, 5.094, 18.164], [7.912, 5.99, 21.011], [9.661, 1.853, 21.298], [7.771, 7.265, 17.054], [9.663, 7.105, 21.304], [2.663, 5.663, 22.824], [4.834, 7.445, 17.023], [9.635, 7.436, 19.149], [7.974, 4.755, 17.426], [0.774, 10.198, 18.461], [2.663, 3.222, 22.762], [0.907, 3.262, 20.812], [9.663, 0.417, 22.831], [2.662, 1.851, 21.292], [7.911, 3.262, 20.809], [4.719, 4.614, 16.76], [9.661, 5.662, 22.824], [0.913, 5.987, 21.01], [2.669, 7.658, 19.13], [0.912, 8.513, 20.822], [5.396, 3.624, 15.132], [0.912, 9.769, 22.405], [6.162, 7.105, 21.302], [6.16, 3.22, 22.763], [4.479, 8.497, 18.6], [6.09, 1.98, 19.129], [8.695, 9.748, 17.738], [4.413, 5.987, 21.006], [2.662, 8.475, 22.776], [4.151, 3.259, 10.923], [9.486, 5.927, 16.982], [9.404, 2.252, 14.032], [3.165, 9.8, 15.8], [7.615, 5.673, 12.446], [5.104, 2.18, 16.611], [2.133, 0.665, 15.137], [2.71, 2.091, 19.111], [9.039, 9.008, 11.673], [0.424, 1.838, 14.957], [3.939, 4.035, 13.958], [7.923, 2.547, 12.485], [0.405, 0.334, 12.663], [7.938, 1.798, 17.324]]}, "structure_after_r2SCAN": {"cell_angstrom": [10.5, 10.5, 28.0], "elements": "Si O O O O O Si Si Si O O Si O O O O Si O Si O O Si Si O O O Si O O Si O O Si Si O Si O Si O O Si Si Si O O O O O Si O O O O O O O O O Si O O O Si O Si O Si O O O Si O Hf Hf Hf O O O O O O O O O O O O Hf Hf Hf O O Hf Hf Hf O Hf Hf O Hf Hf O O O O O Hf O O O Hf Hf O Hf O O O Hf O Hf O O O O O O O O Hf O O O O O O Hf Hf Hf O Hf O O O O O Nb O Nb O O O O O Nb O Nb O O", "tags": "11100010111010010101100000010100011110001100100101010010101101101001010122221122211221111112112221212121112211112111221221111222221221212221112211111111111111", "positions_angstrom": [[9.016, 5.307, 11.463], [8.917, 5.429, 9.846], [2.18, 9.738, 10.967], [1.648, 9.165, 5.547], [3.771, 7.743, 5.169], [7.476, 1.032, 5.81], [2.458, 4.447, 13.576], [8.667, 5.42, 8.223], [5.29, 8.665, 13.143], [2.019, 1.937, 11.181], [6.811, 3.292, 10.96], [5.131, 8.196, 5.956], [8.751, 9.989, 13.849], [7.151, 5.95, 8.103], [3.136, 3.356, 7.112], [6.474, 9.542, 12.492], [9.757, 3.975, 6.201], [5.924, 7.266, 13.595], [4.71, 3.02, 7.084], [9.311, 3.73, 11.754], [2.037, 4.06, 9.433], [0.182, 9.459, 6.163], [2.316, 7.725, 5.866], [6.136, 0.165, 7.832], [9.752, 8.157, 5.826], [8.655, 4.036, 7.39], [6.038, 0.501, 6.273], [4.163, 8.401, 12.033], [9.465, 2.635, 5.396], [2.591, 3.428, 10.837], [4.958, 1.707, 6.146], [1.26, 6.576, 5.446], [10.224, 6.617, 6.011], [3.504, 8.863, 10.66], [1.978, 5.865, 14.148], [5.504, 2.699, 10.204], [8.495, 7.274, 14.346], [5.891, 5.716, 7.114], [1.317, 1.88, 8.414], [0.708, 3.971, 6.918], [5.868, 10.364, 9.384], [7.236, 6.36, 13.829], [0.189, 0.71, 8.573], [9.818, 6.382, 7.582], [8.118, 0.898, 11.634], [0.458, 9.828, 7.739], [9.933, 0.17, 5.447], [5.759, 1.126, 10.375], [9.016, 1.282, 6.164], [0.563, 2.473, 16.74], [6.062, 6.858, 5.94], [0.056, 0.47, 10.134], [9.345, 1.273, 7.784], [4.539, 5.926, 8.006], [3.338, 7.492, 9.816], [2.402, 7.455, 7.476], [10.203, 6.144, 12.151], [9.585, 5.311, 5.273], [1.255, 0.537, 11.223], [1.557, 3.233, 14.194], [4.741, 8.423, 7.527], [4.428, 9.723, 9.679], [9.968, 9.565, 12.919], [5.104, 2.772, 8.629], [7.698, 9.818, 11.467], [5.697, 9.625, 5.45], [1.774, 3.389, 7.983], [2.168, 4.453, 11.984], [5.662, 4.224, 6.515], [4.463, 9.369, 14.35], [3.788, 7.325, 8.282], [7.126, 9.513, 9.972], [4.458, 4.548, 22.292], [7.958, 9.801, 22.31], [6.208, 1.884, 21.195], [7.958, 0.769, 20.918], [6.251, 9.73, 18.696], [10.319, 7.688, 16.446], [6.21, 8.506, 22.68], [4.459, 3.295, 20.707], [7.962, 8.55, 20.725], [6.715, 5.322, 15.001], [6.898, 9.915, 15.826], [6.206, 5.696, 22.725], [6.205, 0.45, 22.731], [6.164, 7.197, 19.08], [4.233, 10.242, 17.253], [6.141, 5.967, 17.269], [4.414, 3.383, 18.399], [9.92, 0.898, 17.614], [10.145, 0.23, 15.73], [4.458, 0.768, 20.91], [0.165, 6.608, 13.976], [1.267, 3.447, 18.607], [4.458, 9.802, 22.307], [0.958, 0.769, 20.911], [0.958, 4.55, 22.298], [7.739, 3.257, 18.639], [4.461, 8.548, 20.724], [8.652, 9.088, 15.592], [7.957, 4.548, 22.296], [2.824, 4.573, 18.449], [2.708, 0.452, 22.728], [6.057, 4.536, 18.815], [6.733, 2.708, 13.764], [2.189, 8.591, 16.521], [2.71, 7.138, 21.204], [9.705, 3.256, 22.671], [9.729, 2.358, 19.082], [0.448, 8.526, 13.648], [6.282, 0.648, 17.22], [0.964, 8.322, 18.294], [9.711, 8.508, 22.681], [7.831, 8.402, 18.698], [9.953, 5.207, 15.32], [0.172, 5.117, 18.096], [7.959, 6.024, 20.912], [9.708, 1.887, 21.199], [7.826, 7.295, 16.964], [9.71, 7.139, 21.206], [2.71, 5.697, 22.725], [4.884, 7.476, 16.93], [9.681, 7.451, 19.035], [8.034, 4.794, 17.382], [0.802, 10.218, 18.378], [2.71, 3.257, 22.663], [0.954, 3.296, 20.714], [9.709, 0.452, 22.732], [2.708, 1.885, 21.194], [7.958, 3.296, 20.71], [4.777, 4.643, 16.662], [9.708, 5.697, 22.726], [0.96, 6.021, 20.911], [2.72, 7.688, 19.041], [0.959, 8.547, 20.724], [5.45, 3.648, 15.044], [0.958, 9.803, 22.306], [6.209, 7.139, 21.204], [6.207, 3.254, 22.664], [4.524, 8.532, 18.496], [6.135, 2.002, 19.027], [8.732, 9.781, 17.655], [4.46, 6.021, 20.907], [2.708, 8.509, 22.678], [4.191, 3.292, 10.916], [9.541, 5.954, 16.927], [9.455, 2.264, 13.954], [3.214, 9.817, 15.704], [7.682, 5.644, 12.415], [5.146, 2.198, 16.5], [2.197, 0.687, 15.043], [2.765, 2.107, 19.009], [9.127, 9.025, 11.61], [0.478, 1.852, 14.869], [3.992, 4.066, 13.884], [7.976, 2.566, 12.412], [0.468, 0.366, 12.642], [7.989, 1.827, 17.223]]}, "run_times": ["melt and quench of 2 cells with the learned potential PET-MAD, 64 runs (158 atoms): 1,985 to 5,702 s each on 4 vCPUs (AMD EPYC, Intel Xeon).", "r²SCAN relaxation, 128 runs (158 atoms): 85 to 743 s each on 16 vCPUs (AMD EPYC, Intel Xeon).", "HSE06 single point, 4 runs (158 atoms): 402 to 542 s each on 16 vCPUs (AMD EPYC)."]}